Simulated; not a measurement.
{"formula": "Zr4Sn2CN", "space_group": "P-3m1", "property": "Bader charges", "method": {"name": "r²SCAN, with Bader's analysis of the density", "program": "our DFT code", "known_error": "In our tests on over 100 crystals, our DFT code's and VASP's mean charges of an element differed by 0.01 e in the median, and by about 0.3 e at most, in perchlorates, where our DFT code's match a calculation with all the electrons."}, "notes": ["Sites are numbered by element in the order of the structure's list, and are given only where an element's atoms differ by 0.05 e or more.", "A Bader charge is not an oxidation state: in a salt it's usually smaller, and in an alloy it also counts how the atoms share the space.", "Our own script averages the atoms' charges, and gives any maximum of the density on a bond between two like atoms of a non-metal or metalloid to those atoms.", "Electrons between the atoms, as in an electride, count as an atom's unless the density has a maximum there.", "The values leave out spin–orbit coupling."], "values": {"mean_charges_e": {"Zr": 1.55, "Sn": -1.02, "C": -2.2, "N": -1.98}, "charges_of_unlike_sites_e": {"Zr1": 1.59, "Zr2": 1.51}, "mean_basin_volumes_Å3": {"Zr": 14.4, "Sn": 28.2, "C": 14.7, "N": 12.9}}, "structure": {"cell": {"a": 3.341, "c": 14.631}, "sites": [["Zr", "2d", "1/3", "2/3", 0.086], ["Zr", "2d", "1/3", "2/3", 0.4151], ["Sn", "2d", "1/3", "2/3", 0.7487], ["C", "1a", 0, 0, 0], ["N", "1b", 0, 0, 0.5]], "relaxed_in": "r²SCAN", "starting_structure": "a calculated one from the Open Quantum Materials Database"}, "ground_state": {"method": "r²SCAN", "program": "our DFT code", "energy_above_hull_meV_per_atom": 28, "magnetic_order": "none"}, "run_times": {"this_property": ["Our DFT code, r²SCAN single point with Bader charges (8 atoms, 900 k-points): 17 s on 4 vCPUs (AMD EPYC)."]}}